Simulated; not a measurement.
{"series": "Core levels of the products of the adsorption of the dimethylaminosilanes on bare AlN(10-10)", "what_changes": "the number of amino groups", "about": "These values are gathered from the members' own records, and the series may have further members that aren't given here. A pair of members is compared in the methods that have both. The methods disagree on it if two put it in opposite orders, each by more than any stated margin, and it's otherwise too close to tell if one is within that margin. Signs are counted likewise. A percentage is null where the mean size is within the margin. Agreement between methods doesn't show that they're right.", "quantities": [{"quantity": "Si 2p3/2 binding energy from the clean face's vacuum level, in eV", "methods_and_checks": ["Plane-wave PAW DFT in VASP 6.6.1, as the difference of total energies with and without a core hole, corrected on a surface for the hole's periodic images. Each functional takes the same structure, which r²SCAN+rVV10 in our DFT code relaxed, mostly from a learned potential's proposal. Each element's binding energies are tied to one measured line, so the functionals' agreement on their size shows little, and it's their changes between members that test them. The runs have a frozen core, and on our test molecules r²SCAN's 2p shifts of Al, Si, P and S were on average 6 to 7% larger than all-electron PySCF's, by up to 0.6 eV, and some metals' were off by as large a share or more. A small shift whose initial- and final-state parts nearly cancel can be off by a larger one. A member with unlike atoms of an element gives the sort that its note names. Unless the quantity names an element, that atom can be of another element from one member to the next, as the one that binds comes first. Outside metals each face has its own zero, its vacuum level, so a change of binding energy between faces includes that of their potentials, and spectra wouldn't show it as it stands. Members can differ in their site and coverage, and their own records have the known errors."], "members": [{"member": "SiH4", "note": "2p3/2 of Si in SiH3, bonded to 3 H, and to N of the surface; its sort is unchecked against measurements", "r²SCAN": 106.3, "HSE06": 106.33, "PBEsol": 106.22}, {"member": "SiH3(NMe2)", "note": "2p3/2 of Si in C2H8NSi, bonded to 2 H and N, and to N of the surface; its sort is unchecked against measurements", "r²SCAN": 106.37, "HSE06": 106.4, "PBEsol": 106.3}, {"member": "SiH(NMe2)3", "note": "2p3/2 of Si in C4H13N2Si, bonded to H and 2 N, and to N of the surface; its sort is unchecked against measurements", "r²SCAN": 106.38, "HSE06": 106.43, "PBEsol": 106.26}], "agreement": {"margin": 0.1, "all methods": {"on_each_member's_sign": {"agree": 3, "disagree": 0}, "on_each_pair's_order": {"agree": 0, "disagree": 0, "too_close_to_tell": 3}}, "HSE06 against r²SCAN": {"on_each_member's_sign": {"agree": 3, "disagree": 0}, "on_each_pair's_order": {"agree": 0, "disagree": 0, "too_close_to_tell": 3}, "mean_difference": 0.0367, "mean_absolute_difference_as_percent_of_the_mean_size": 0.0, "mean_absolute_difference_in_changes_between_members_as_percent_of_their_mean_size": null}, "PBEsol against r²SCAN": {"on_each_member's_sign": {"agree": 3, "disagree": 0}, "on_each_pair's_order": {"agree": 0, "disagree": 0, "too_close_to_tell": 3}, "mean_difference": -0.09, "mean_absolute_difference_as_percent_of_the_mean_size": 0.1, "mean_absolute_difference_in_changes_between_members_as_percent_of_their_mean_size": null}}}, {"quantity": "shift of the named atom's line from the free molecule's, in eV", "methods_and_checks": ["Plane-wave PAW DFT in VASP 6.6.1, as the difference of total energies with and without a core hole, corrected on a surface for the hole's periodic images. Each functional takes the same structure, which r²SCAN+rVV10 in our DFT code relaxed, mostly from a learned potential's proposal. Each element's binding energies are tied to one measured line, so the functionals' agreement on their size shows little, and it's their changes between members that test them. The runs have a frozen core, and on our test molecules r²SCAN's 2p shifts of Al, Si, P and S were on average 6 to 7% larger than all-electron PySCF's, by up to 0.6 eV, and some metals' were off by as large a share or more. A small shift whose initial- and final-state parts nearly cancel can be off by a larger one. A member with unlike atoms of an element gives the sort that its note names. Unless the quantity names an element, that atom can be of another element from one member to the next, as the one that binds comes first. Outside metals each face has its own zero, its vacuum level, so a change of binding energy between faces includes that of their potentials, and spectra wouldn't show it as it stands. Members can differ in their site and coverage, and their own records have the known errors."], "members": [{"member": "SiH4", "note": "2p3/2 of Si in SiH3, bonded to 3 H, and to N of the surface; counted from free SiH4's Si bonded to 4 H; its sort is unchecked against measurements", "r²SCAN": -0.8, "HSE06": -0.77, "PBEsol": -0.88}, {"member": "SiH3(NMe2)", "note": "2p3/2 of Si in C2H8NSi, bonded to 2 H and N, and to N of the surface; counted from free SiH3(NMe2)'s Si bonded to 3 H and N; its sort is unchecked against measurements", "r²SCAN": -0.33, "HSE06": -0.33, "PBEsol": -0.38}, {"member": "SiH(NMe2)3", "note": "2p3/2 of Si in C4H13N2Si, bonded to H and 2 N, and to N of the surface; counted from free SiH(NMe2)3's Si bonded to H and 3 N; its sort is unchecked against measurements", "r²SCAN": 0.21, "HSE06": 0.23, "PBEsol": 0.18}], "agreement": {"margin": 0.1, "all methods": {"on_each_member's_sign": {"agree": 3, "disagree": 0}, "on_each_pair's_order": {"agree": 3, "disagree": 0}}, "HSE06 against r²SCAN": {"on_each_member's_sign": {"agree": 3, "disagree": 0}, "on_each_pair's_order": {"agree": 3, "disagree": 0}, "mean_difference": 0.0167, "mean_absolute_difference_as_percent_of_the_mean_size": 3.7, "mean_absolute_difference_in_changes_between_members_as_percent_of_their_mean_size": 3.0}, "PBEsol against r²SCAN": {"on_each_member's_sign": {"agree": 3, "disagree": 0}, "on_each_pair's_order": {"agree": 3, "disagree": 0}, "mean_difference": -0.0533, "mean_absolute_difference_as_percent_of_the_mean_size": 11.9, "mean_absolute_difference_in_changes_between_members_as_percent_of_their_mean_size": 5.0}}}, {"quantity": "shift from the substrate's own line, of a surface atom that the species has changed, in eV", "methods_and_checks": ["Plane-wave PAW DFT in VASP 6.6.1, as the difference of total energies with and without a core hole, corrected on a surface for the hole's periodic images. Each functional takes the same structure, which r²SCAN+rVV10 in our DFT code relaxed, mostly from a learned potential's proposal. Each element's binding energies are tied to one measured line, so the functionals' agreement on their size shows little, and it's their changes between members that test them. The runs have a frozen core, and on our test molecules r²SCAN's 2p shifts of Al, Si, P and S were on average 6 to 7% larger than all-electron PySCF's, by up to 0.6 eV, and some metals' were off by as large a share or more. A small shift whose initial- and final-state parts nearly cancel can be off by a larger one. A member with unlike atoms of an element gives the sort that its note names. Unless the quantity names an element, that atom can be of another element from one member to the next, as the one that binds comes first. Outside metals each face has its own zero, its vacuum level, so a change of binding energy between faces includes that of their potentials, and spectra wouldn't show it as it stands. Members can differ in their site and coverage, and their own records have the known errors."], "members": [{"member": "SiH4", "note": "1s of surface N bonded to 3 Al, and to Si of the species; its sort is unchecked against measurements", "r²SCAN": 1.03, "HSE06": 1.02, "PBEsol": 0.95}, {"member": "SiH3(NMe2)", "note": "2p3/2 of surface Al bonded to 3 N, and to N of the species; its sort is unchecked against measurements", "r²SCAN": 0.24, "HSE06": 0.27, "PBEsol": 0.22}, {"member": "SiH(NMe2)3", "note": "2p3/2 of surface Al bonded to 3 N, and to N of the species; its sort is unchecked against measurements", "r²SCAN": 0.11, "HSE06": 0.14, "PBEsol": 0.09}], "agreement": {"margin": 0.1, "all methods": {"on_each_member's_sign": {"agree": 2, "disagree": 0, "too_close_to_tell": 1}, "on_each_pair's_order": {"agree": 3, "disagree": 0}}, "HSE06 against r²SCAN": {"on_each_member's_sign": {"agree": 3, "disagree": 0}, "on_each_pair's_order": {"agree": 3, "disagree": 0}, "mean_difference": 0.0167, "mean_absolute_difference_as_percent_of_the_mean_size": 5.1, "mean_absolute_difference_in_changes_between_members_as_percent_of_their_mean_size": 4.3}, "PBEsol against r²SCAN": {"on_each_member's_sign": {"agree": 2, "disagree": 0, "too_close_to_tell": 1}, "on_each_pair's_order": {"agree": 3, "disagree": 0}, "mean_difference": -0.04, "mean_absolute_difference_as_percent_of_the_mean_size": 8.7, "mean_absolute_difference_in_changes_between_members_as_percent_of_their_mean_size": 6.5}}}, {"quantity": "N 1s binding energy from the clean face's vacuum level, in eV", "methods_and_checks": ["Plane-wave PAW DFT in VASP 6.6.1, as the difference of total energies with and without a core hole, corrected on a surface for the hole's periodic images. Each functional takes the same structure, which r²SCAN+rVV10 in our DFT code relaxed, mostly from a learned potential's proposal. Each element's binding energies are tied to one measured line, so the functionals' agreement on their size shows little, and it's their changes between members that test them. The runs have a frozen core, and on our test molecules r²SCAN's 2p shifts of Al, Si, P and S were on average 6 to 7% larger than all-electron PySCF's, by up to 0.6 eV, and some metals' were off by as large a share or more. A small shift whose initial- and final-state parts nearly cancel can be off by a larger one. A member with unlike atoms of an element gives the sort that its note names. Unless the quantity names an element, that atom can be of another element from one member to the next, as the one that binds comes first. Outside metals each face has its own zero, its vacuum level, so a change of binding energy between faces includes that of their potentials, and spectra wouldn't show it as it stands. Members can differ in their site and coverage, and their own records have the known errors."], "members": [{"member": "SiH3(NMe2)", "note": "1s of N in C2H8NSi, bonded to 2 C and Si, and to Al of the surface; its sort is unchecked against measurements", "r²SCAN": 404.83, "HSE06": 404.88, "PBEsol": 404.94}, {"member": "SiH(NMe2)3", "note": "1s of N in C4H13N2Si, bonded to 2 C and Si, and to Al of the surface; its sort is unchecked against measurements", "r²SCAN": 404.34, "HSE06": 404.38, "PBEsol": 404.45}], "agreement": {"margin": 0.1, "all methods": {"on_each_member's_sign": {"agree": 2, "disagree": 0}, "on_each_pair's_order": {"agree": 1, "disagree": 0}}, "HSE06 against r²SCAN": {"on_each_member's_sign": {"agree": 2, "disagree": 0}, "on_each_pair's_order": {"agree": 1, "disagree": 0}, "mean_difference": 0.045, "mean_absolute_difference_as_percent_of_the_mean_size": 0.0, "mean_absolute_difference_in_changes_between_members_as_percent_of_their_mean_size": 2.0}, "PBEsol against r²SCAN": {"on_each_member's_sign": {"agree": 2, "disagree": 0}, "on_each_pair's_order": {"agree": 1, "disagree": 0}, "mean_difference": 0.11, "mean_absolute_difference_as_percent_of_the_mean_size": 0.0, "mean_absolute_difference_in_changes_between_members_as_percent_of_their_mean_size": 0.0}}}, {"quantity": "C 1s binding energy from the clean face's vacuum level, in eV", "methods_and_checks": ["Plane-wave PAW DFT in VASP 6.6.1, as the difference of total energies with and without a core hole, corrected on a surface for the hole's periodic images. Each functional takes the same structure, which r²SCAN+rVV10 in our DFT code relaxed, mostly from a learned potential's proposal. Each element's binding energies are tied to one measured line, so the functionals' agreement on their size shows little, and it's their changes between members that test them. The runs have a frozen core, and on our test molecules r²SCAN's 2p shifts of Al, Si, P and S were on average 6 to 7% larger than all-electron PySCF's, by up to 0.6 eV, and some metals' were off by as large a share or more. A small shift whose initial- and final-state parts nearly cancel can be off by a larger one. A member with unlike atoms of an element gives the sort that its note names. Unless the quantity names an element, that atom can be of another element from one member to the next, as the one that binds comes first. Outside metals each face has its own zero, its vacuum level, so a change of binding energy between faces includes that of their potentials, and spectra wouldn't show it as it stands. Members can differ in their site and coverage, and their own records have the known errors."], "members": [{"member": "SiH3(NMe2)", "note": "1s of C in C2H8NSi, bonded to 3 H and N; its sort is unchecked against measurements", "r²SCAN": 291.26, "HSE06": 291.28, "PBEsol": 291.18}, {"member": "SiH(NMe2)3", "note": "1s of C in C4H13N2Si, bonded to 3 H and N; its sort is unchecked against measurements", "r²SCAN": 290.9, "HSE06": 290.9, "PBEsol": 290.85}], "agreement": {"margin": 0.1, "all methods": {"on_each_member's_sign": {"agree": 2, "disagree": 0}, "on_each_pair's_order": {"agree": 1, "disagree": 0}}, "HSE06 against r²SCAN": {"on_each_member's_sign": {"agree": 2, "disagree": 0}, "on_each_pair's_order": {"agree": 1, "disagree": 0}, "mean_difference": 0.01, "mean_absolute_difference_as_percent_of_the_mean_size": 0.0, "mean_absolute_difference_in_changes_between_members_as_percent_of_their_mean_size": 5.6}, "PBEsol against r²SCAN": {"on_each_member's_sign": {"agree": 2, "disagree": 0}, "on_each_pair's_order": {"agree": 1, "disagree": 0}, "mean_difference": -0.065, "mean_absolute_difference_as_percent_of_the_mean_size": 0.0, "mean_absolute_difference_in_changes_between_members_as_percent_of_their_mean_size": 8.3}}}]}